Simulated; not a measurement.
{"formula": "ZrIr3B4", "space_group": "P6_3/m", "property": "surface energy and work function", "of": {"face": "(0 0 0 1)", "terminations": ["ZrIr3B3, with B at 0.88 Å beneath it as cut", "B, with ZrIr3B3 at 0.88 Å beneath it as cut"]}, "method": {"name": "r²SCAN on a slab", "program": "dft", "known_error": "In our r²SCAN tests, work functions were 0.2 eV too low on average and up to 0.7 (37 faces of 16 crystals), and five elements' mean surface energies within 21% of measurement; compounds' are untested."}, "notes": ["The surface stress is rough: in our test on one face of a metal, it went from 0.8 to 1.9 N/m with the mesh and the thickness.", "The cut breaks 18.1 Ir–B (2.17 to 2.45 Å), 12.0 Ir–Ir (2.88 Å), 12.0 Zr–B (2.63 Å), 12.0 Zr–Ir (2.91 Å) and 2.0 B–B (1.76 Å) bonds per nm², besides 6.0 B–B (2.23 Å) contacts, for the two new faces together.", "The slab's two sides differ, so its energy and stress are their means, and any pair of numbers is in the order of the terminations.", "The slab is bare and stoichiometric. A learned potential (PET-OMat) chose its cut and starting positions, from which r²SCAN relaxed it, with its middle held. A reconstruction may have been missed, and no other thickness was tried.", "The values leave out spin–orbit coupling."], "caution": "Some of these results are doubtful; see the notes after them.", "values": {"mean_surface_energy_J_per_m2": 2.33, "work_function_eV": [4.62, 4.8], "mean_tensile_surface_stress_averaged_over_directions_N_per_m": 3.7, "outer_atoms_move_out_from_slab_middle_A": [{"Zr": -0.1, "Ir": -0.11, "B": 0.09}, {"B": -0.45}]}, "structure": {"cell": {"a": 7.585, "c": 3.527}, "sites": [["Zr", "2c", "1/3", "2/3", 0.25], ["Ir", "6h", 0.3309, 0.074, 0.25], ["B", "2b", 0, 0, 0], ["B", "6h", 0.4474, 0.3967, 0.25]], "relaxed_in": "r²SCAN", "starting_structure": "a calculated one from the Materials Project", "slab": {"atoms": 48, "thickness_A": 10.6, "surface_cell": {"a": 7.59, "b": 7.59, "gamma": 120.0}}}, "ground_state": {"method": "r²SCAN", "program": "dft", "energy_above_hull_meV_per_atom": 4, "magnetic_order": "none"}, "notes_on_the_results": {"notes": ["Relaxing forms new B–B bonds of 1.68 Å in place of severed ones.", "It moves B atoms by up to 2.0 Å, so the values are of a face that has rearranged, and may no longer end as it was cut.", "Another cut of this face gives 2.31 J/m²."]}, "run_times": {"this_property": ["The learned potential PET-OMat, first guess at the structure, which DFT may not use (16 atoms): 7 s on 4 vCPUs (AMD EPYC).", "The learned potential PET-OMat, screening and relaxations of candidate slabs, 5 runs: from 92 s (at most 112 atoms, 1 face) to 3.8 min (at most 200 atoms, 2 faces) on 16 vCPUs (AMD EPYC), summing to 14 min.", "r²SCAN relaxation in a fixed cell, 5 runs (cell with vacuum): from 51 s (32 atoms, 55 k-points, 7 steps) to 3.6 min (96 atoms, 15 k-points, 11 steps) on 16 vCPUs (AMD EPYC), summing to 8.8 min.", "r²SCAN single point, 9 runs: from 9 s (16 atoms, 1,216 k-points) to 2.7 min (96 atoms, 40 k-points, cell with vacuum) on 16 vCPUs (AMD EPYC), summing to 10 min.", "Together these used 8.8 vCPU-hours.", "These runs were for 5 cuts of its faces together."]}}